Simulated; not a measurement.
{"formula": "C40H28CuN2O6", "space_group": "P-1", "property": "refractive index and optical absorption", "method": {"name": "r²SCAN+rVV10 by independent particles, moved to HSE06's gap, without excitons, local fields, phonons or spin–orbit coupling", "program": "dft", "known_error": "We have no test on magnets, and in our tests on 54 other crystals with direct gaps over 1.2 eV, it missed the refractive index measured below the gap by 3% on average."}, "notes": ["In a magnet one shift for all transitions is crude, and those within an ion's own shell, which colour many such crystals, are missing. Local fields, which are strong in a molecule or a molecular ion, would lower the index most along its bonds, and can halve the birefringence, though they hardly changed a carbonate's.", "The onsets share the error of HSE06's gap. In our tests on nine magnetic oxides of copper, HSE06's gap was always wider than the measured one, by 1.4 eV on average.", "Coordinates of k are in the reciprocal axes of the conventional cell.", "The remaining notes are on the crystal's structure and ground state.", "r²SCAN binds monovalent Cu in oxides too weakly against divalent Cu and the metal, by about 0.1 eV for each Cu atom in our test against measurement. So it makes Cu₂O unstable against CuO and Cu, though the real one is stable.", "Without a U, the gap in r²SCAN+rVV10 of a compound with moments on an open d shell can be several times too narrow.", "r²SCAN+rVV10 can choose the wrong magnetic order, or give one to a crystal that really has none."], "caution": "The crystal's structure or ground state is in some doubt; see the notes after the results.", "structure": {"cell": {"a": 8.41, "b": 9.734, "c": 10.577, "alpha": 112.28, "beta": 96.55, "gamma": 108.73}, "sites": [["N", "2i", 0.2584, 0.0673, 0.9108], ["H", "2i", 0.02, 0.574, 0.9041], ["H", "2i", 0.0634, 0.1175, 0.7136], ["H", "2i", 0.0796, 0.9211, 0.5251], ["H", "2i", 0.1079, 0.3616, 0.9254], ["H", "2i", 0.1766, 0.7171, 0.5461], ["H", "2i", 0.2172, 0.8301, 0.7907], ["H", "2i", 0.2595, 0.8247, 0.1009], ["H", "2i", 0.3251, 0.3085, 0.0347], ["H", "2i", 0.3337, 0.0363, 0.3921], ["H", "2i", 0.361, 0.6086, 0.9658], ["H", "2i", 0.4135, 0.59, 0.7262], ["H", "2i", 0.4586, 0.5689, 0.1902], ["H", "2i", 0.5011, 0.1558, 0.6445], ["H", "2i", 0.4768, 0.1091, 0.2265], ["Cu", "1a", 0, 0, 0], ["C", "2i", 0.023, 0.2081, 0.702], ["C", "2i", 0.0023, 0.5349, 0.189], ["C", "2i", 0.0489, 0.347, 0.8219], ["C", "2i", 0.0572, 0.813, 0.4305], ["C", "2i", 0.0852, 0.556, 0.3223], ["C", "2i", 0.1123, 0.698, 0.4428], ["C", "2i", 0.1182, 0.286, 0.2335], ["C", "2i", 0.1448, 0.4377, 0.338], ["C", "2i", 0.1842, 0.1843, 0.2737], ["C", "2i", 0.282, 0.2456, 0.4171], ["C", "2i", 0.3054, 0.4013, 0.5134], ["C", "2i", 0.3138, 0.9537, 0.8397], ["C", "2i", 0.3543, 0.1574, 0.4664], ["C", "2i", 0.3751, 0.2202, 0.977], ["C", "2i", 0.3989, 0.4695, 0.655], ["C", "2i", 0.3945, 0.8533, 0.0988], ["C", "2i", 0.4461, 0.2238, 0.6061], ["C", "2i", 0.4685, 0.3804, 0.7002], ["C", "2i", 0.4509, 0.7343, 0.0242], ["C", "2i", 0.4844, 0.9876, 0.8311], ["O", "2i", 0.0351, 0.2265, 0.1001], ["O", "2i", 0.1537, 0.044, 0.1794], ["O", "2i", 0.2383, 0.4913, 0.4737]], "relaxed_in": "r²SCAN+rVV10", "starting_structure": "a measured one from the Crystallography Open Database"}, "values": {"refractive_index_at_long_wavelengths": 1.93, "electronic_permittivity": 3.74, "refractive_index_at_589_nm": 2.12, "refractive_index_at_589_nm_by_polarisation": {"at 38° from a": 1.65, "at 36° from c": 2.06, "at 18° from b": 2.54}, "birefringence_at_long_wavelengths": 0.571, "birefringence_at_589_nm": 0.892, "abbe_number": null, "onset_of_direct_absorption_at_1_per_μm_eV": 2.48, "onset_above_band_gap_eV": 0.25, "onset_of_direct_absorption_at_10_per_μm_eV": 2.7, "direct_absorption_at_589_nm_per_μm": 0, "efficiency_of_an_ideal_solar_cell_0.5_μm_thick_by_direct_absorption_percent": 11.8}, "ground_state": {"method": "r²SCAN+rVV10", "program": "dft", "energy_above_hull_meV_per_atom": 229, "magnetic_order": "ferromagnetic", "kind_of_order_is_decided_in_this_method": false}, "notes_on_the_results": {"notes": ["Every transition is moved up by 0.86 eV, which makes the least direct gap 2.27 eV, as in HSE06. The band gap in HSE06 is 2.23 eV, and without a phonon or the flip of a spin nothing is absorbed between the two.", "The transition across r²SCAN+rVV10's least direct gap, at the zone-boundary point k = (0, 0, 0.5), is forbidden or nearly so: its Kane energy 2|p|²/m is under 0.01 eV. The first transition at that point whose mean Kane energy is 1 eV or more lies 0.88 eV higher.", "Some polarisation reaches 1 per μm at 2.45 eV, and each has done so by 3.70 eV. But they don't all reach it at once until 3.95 eV.", "Up to 9 eV, the mean ε₂, smoothed by 0.1 eV, has peaks of 3.6 at 2.9 eV, 3.1 at 4.2 eV, 4.4 at 5.8 eV and 4.2 at 6.3 eV.", "The mean index rises by 0.3928 from 656 to 486 nm, for an Abbe number of 2.8, which doesn't count, since the crystal absorbs at or near those wavelengths.", "Sunlight (AM1.5G) offers 10.1 mA/cm² above the band gap of 2.23 eV, of which a film 500 nm thick on a mirror, with no reflection at its front, absorbs 6.7. With only the radiative loss of a perfect absorber with that gap, a film's efficiency would be 11.8%.", "The remaining notes are on the crystal's structure and ground state.", "Its volume ends 8% smaller than in the measured structure from which it began. The calculation leaves out thermal and zero-point expansion.", "The magnetic order is undecided, since the lowest states are too close to rank with confidence. The spins lie 8.4 Å or more apart and hardly couple, so they would be paramagnetic at all but the lowest temperatures."]}, "run_times": {"this_property": ["HSE06 single point with band energies (77 atoms, 12 k-points, bands at 6 k-points, spin-polarised): 1.8 min on 32 vCPUs (Intel Xeon).", "r²SCAN+rVV10 single point with independent-particle optics (77 atoms, 60 k-points, 30-point k-mesh for the optics, 308 bands, k·p interpolation between the k-points, spin-polarised): 3.9 min on 16 vCPUs (Intel Xeon).", "r²SCAN+rVV10 single point with independent-particle optics (77 atoms, 60 k-points, 1 k-point for the optics, 91 empty bands, spin-polarised): 3.5 min on 16 vCPUs (Intel Xeon).", "Together these used 2.9 vCPU-hours."]}}